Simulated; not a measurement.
{"formula": "HfZrTi2As2", "space_group": "I4mm", "property": "relaxed structure and formation energy", "method": {"name": "r²SCAN", "program": "dft", "known_error": "On compounds other than oxides and halides in our tests, it missed measured formation enthalpies by 0.06 eV per atom and volumes by 1.6% on average. Its competing phases and elements may have used any of our builds. Put on one zero, their energies agreed within 0.13 meV per atom in nine of ten, but about one magnetic run in fifty ended in another state."}, "notes": ["A learned potential took the relaxation's first steps, and DFT finished it. No distortion of lower symmetry was looked for, except any that an order of spins or orbitals brings, so the crystal may be unstable against one.", "The values with spin–orbit coupling rest on a further run, with no atom moved. All the others leave it out.", "The hull is built from a list of measured and predicted phases of these elements, in the same method. Most of those were relaxed by a learned potential and then loosely by DFT, which in a few left the potential's cell as it was.", "In our tests the cohesive energies of 22 transition metals missed by 0.4 eV per atom on average, and a compound carries its elements' errors in proportion.", "The states at the Fermi level are averaged over about 0.1 eV.", "A label such as As1 counts that element's sites, in the structure's order.", "Our list of phases has no other structure of this formula, so none was compared."], "values": {"formation_energy_eV_per_atom": -1.044, "energy_above_hull_meV_per_atom": 4, "cohesive_energy_eV_per_atom": 5.57, "band_gap_eV": 0.0, "states_at_fermi_level_per_eV_per_atom": 0.45, "unenhanced_sommerfeld_coefficient_mJ_per_K2_per_mol_of_atoms": 1.06, "density_g_per_cm3": 8.16, "volume_Å3_per_atom": 17.47, "magnetic_order": "none", "formation_energy_with_spin_orbit_eV_per_atom": -1.044, "band_gap_with_spin_orbit_eV": 0.0, "states_at_fermi_level_with_spin_orbit_per_eV_per_atom": 0.45, "dimensions_of_bonding": 3, "is_polar": true, "nearest_neighbours_Å": {"Ti–Ti": 2.66, "Ti–As": 2.69, "Hf–As": 2.76, "Zr–As": 2.76}, "neighbours": {"Hf": "5 As (4 at 2.76 and 1 at 2.83 Å), 4 Ti at 3.25 Å, 4 Zr at 3.38 Å and 4 Hf at 3.76 Å", "Zr": "5 As (4 at 2.76 and 1 at 2.82 Å), 4 Ti at 3.26 Å, 4 Hf at 3.38 Å and 4 Zr at 3.76 Å", "Ti": "4 Ti at 2.66 Å, 4 As at 2.69 Å, 2 Hf at 3.25 Å and 2 Zr at 3.26 Å", "As1": "4 Ti at 2.69 Å, 4 Hf at 2.76 Å and 1 Zr at 2.82 Å", "As2": "4 Ti at 2.69 Å, 4 Zr at 2.76 Å and 1 Hf at 2.83 Å"}, "lowest_mixture_of_other_formulas": [{"formula": "HfTiAs", "space_group": "Pnma", "share_of_atoms": 0.5, "formation_energy_eV_per_atom": -0.995, "structure_is_from": "OQMD"}, {"formula": "ZrTiAs", "space_group": "I4/mmm", "share_of_atoms": 0.5, "formation_energy_eV_per_atom": -1.1, "structure_is_from": "the Materials Project"}], "energy_above_that_mixture_meV_per_atom": 4}, "structure": {"cell": {"a": 3.762, "c": 14.807}, "sites": [["Hf", "2a", 0, 0, 0], ["Zr", "2a", 0, 0, 0.3589], ["Ti", "4b", 0, 0.5, 0.1787], ["As", "2a", 0, 0, 0.5491], ["As", "2a", 0, 0, 0.8087]], "relaxed_in": "r²SCAN", "before_relaxation": {"source": "a calculated one, made by putting other elements into a structure from the Materials Project or the Crystallography Open Database and relaxing it with the learned potential PET-OMat", "space_group": "I4mm", "cell": {"a": 3.774, "c": 14.834}, "sites": [["Hf", "2a", 0, 0, 0], ["Zr", "2a", 0, 0, 0.3594], ["Ti", "4b", 0, 0.5, 0.1783], ["As", "2a", 0, 0, 0.5489], ["As", "2a", 0, 0, 0.8086]]}}, "notes_on_the_results": {"notes": ["Through its 5 As, Hf shares edges with 4 Hf, 4 Zr and 4 Ti, and corners with 4 Hf (Hf–As–Hf 149°) and 12 Ti. Through its 5 As, Zr shares edges with 4 Hf, 4 Zr and 4 Ti, and corners with 4 Zr (Zr–As–Zr 149°) and 12 Ti. Through its 4 As, Ti shares edges with 2 Hf, 2 Zr and 6 Ti, and corners with 6 Hf and 6 Zr.", "The formation energy is relative to hcp Hf, ω-Zr (lower in r²SCAN than its usual form), ω-Ti (lower in r²SCAN than its usual form) and black As (not its usual form).", "No lower state came from starting with parallel or opposed spins."]}, "run_times": {"relaxation_and_ground_state": ["The learned potential PET-MAD, first guess at the structure, which DFT may not use (6 atoms): 11 s on 4 vCPUs (AMD EPYC).", "r²SCAN single point, 13 runs: from 6 s (6 atoms, 392 k-points, light settings) to 4.0 min (12 atoms, 288 k-points, spin-polarised, light settings) on 4 vCPUs, summing to 7.3 min.", "r²SCAN relaxation (6 atoms, 400 k-points, 5 steps): 12 s on 4 vCPUs (AMD EPYC 9R45).", "r²SCAN single point with band energies (6 atoms, 512 k-points, bands at 184 k-points): 45 s on 4 vCPUs (Intel Xeon Platinum 8175M).", "r²SCAN single point with density of states (6 atoms, 243 k-points, 1,944-point k-mesh for the density of states): 13 s on 4 vCPUs (Intel Xeon 6975P-C).", "r²SCAN+SOC single point with density of states (6 atoms, 243 k-points, 1,944-point k-mesh for the density of states): 88 s on 4 vCPUs (Intel Xeon Platinum 8488C).", "Together these used 41 vCPU-minutes."]}}